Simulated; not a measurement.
{"formula": "C6H18N2O10Te2V2", "space_group": "P2_1/c", "property": "band gap under pressure", "method": {"name": "r²SCAN+U+rVV10 (U = 1 eV on V), from cells of slightly less and more volume with the shape and atoms relaxed, at 0 K", "program": "dft", "known_error": "In our tests of r²SCAN on nine mostly stiff crystals without moments, the gap's dE/d ln V was on average 1.0 eV from the measured one and its dE/dP 7 meV per GPa, though a soft crystal's error per GPa can be many times that."}, "notes": ["Its molecules, chains or layers are only weakly bound to one another, so the modulus, and any slope per GPa, is rough.", "The slopes leave out spin–orbit coupling, which can change them.", "The remaining notes are on the crystal's structure and ground state.", "In our tests on oxides, the gap in r²SCAN with a U missed measured ones by 0.5 eV on average, and was about as often too wide as too narrow."], "structure": {"cell": {"a": 10.643, "b": 6.308, "c": 11.423, "beta": 104.9}, "sites": [["N", "4e", 0.1483, 0.1722, 0.006], ["H", "4e", 0.0105, 0.6857, 0.4161], ["H", "4e", 0.0196, 0.0948, 0.412], ["H", "4e", 0.0589, 0.2032, 0.819], ["H", "4e", 0.0949, 0.5359, 0.6251], ["H", "4e", 0.1769, 0.0976, 0.383], ["H", "4e", 0.1734, 0.0715, 0.629], ["H", "4e", 0.2116, 0.0606, 0.9848], ["H", "4e", 0.2674, 0.196, 0.183], ["H", "4e", 0.3113, 0.1356, 0.5741], ["V", "4e", 0.317, 0.7085, 0.3247], ["C", "4e", 0.0444, 0.0644, 0.0499], ["C", "4e", 0.0972, 0.1948, 0.3965], ["C", "4e", 0.2312, 0.1996, 0.6058], ["O", "4e", 0.1634, 0.6491, 0.302], ["O", "4e", 0.3096, 0.6831, 0.6677], ["O", "4e", 0.354, 0.5793, 0.9109], ["O", "4e", 0.3686, 0.5155, 0.4726], ["O", "4e", 0.4615, 0.545, 0.2889], ["Te", "4e", 0.461, 0.6828, 0.6085]], "relaxed_in": "r²SCAN+U+rVV10 (U = 1 eV on V)", "starting_structure": "a measured one from the Crystallography Open Database"}, "values": {"gap_slope_with_pressure_meV_per_GPa": -54.6, "gap_slope_with_log_volume_eV": 1.37, "least_direct_gap_slope_with_log_volume_eV": 1.47, "hydrostatic_bulk_modulus_GPa": 25.1}, "ground_state": {"method": "r²SCAN+U+rVV10", "program": "dft", "energy_above_hull_meV_per_atom": 208, "band_gap_eV": 3.26, "band_gap_with_spin_orbit_eV": 3.25, "magnetic_order": "none"}, "notes_on_the_results": {"notes": ["With 2% less and more volume (steps of 0.02 in ln V), and the shape and atoms relaxed, the pressure changes by +0.54 and −0.47 GPa, which is a bulk modulus of 25.1 GPa. Each 1% of volume changes a by 0.03%, b by 0.64% and c by 0.29%, and the angles too.", "The r²SCAN+U+rVV10 gap changes by −29 meV when squeezed and by +26 meV when stretched, so dE/d ln V is 1.37 eV and dE/dP is −54.6 meV per GPa.", "The least direct gap changes by −31 meV when squeezed and by +28 meV when stretched, so its dE/d ln V is 1.47 eV and its dE/dP is −58.4 meV per GPa."]}, "run_times": {"this_property": ["r²SCAN+U+rVV10 relaxation in a fixed cell, 9 runs (80 atoms, 54 k-points): from 25 s (1 step) to 98 s (8 steps) on 16 vCPUs (AMD EPYC), summing to 8.1 min.", "r²SCAN+U+rVV10 single point with band energies, 3 runs (80 atoms, 54 k-points, bands at 27 k-points): 26 to 64 s each on 16 vCPUs, summing to 2.1 min.", "Together these used 2.7 vCPU-hours."]}}